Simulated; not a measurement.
{"formula": "NiTi4S8", "space_group": "C2/m", "property": "phonon spectrum", "method": {"name": "harmonic phonons by finite displacements in r²SCAN", "program": "The DFT code for the forces and phonopy 4.13 for the interpolation, with our own scripts for the force constants and sums", "known_error": "In our tests on crystals that r²SCAN makes magnetic metals, the highest optical frequency at Γ, without any longitudinal shift, was typically 4% from the measured one and at worst 19% (12 crystals), but it gave a stable ferromagnet (hcp Co) a large imaginary mode in two programs."}, "notes": ["The force constants are from frozen waves at 6 distinct wavevectors, on a superlattice that is at least 13 Å across.", "The electrons are smeared by 0.15 eV, which weakens any anomaly that comes from the Fermi surface.", "The sums over the modes are given whether or not the crystal survives to each temperature, and leave out anharmonicity, thermal expansion, the electrons' part and the spins' part.", "The k-points can move a metal's low modes far: in our tests a denser mesh raised one by half in one metal, and made a large imaginary one real in another.", "The spectrum is that of this magnetic state, and weak moments that the real metal lacks could hide an instability.", "An instability that the Fermi surface causes between the calculated wavevectors could be missed, as could a weak one to a uniform strain.", "The Debye temperature is that of a Debye spectrum with the same mean frequency, and can lie far from the usual one, which rests on the sound waves.", "The dispersion's lines are in the reciprocal axes of the conventional cell, and run from Γ up to the wave that doubles the primitive cell. A point with * is interpolated, which is least sure for the lowest branches, and can make a real mode imaginary.", "Wavevectors q are in the reciprocal axes of the conventional cell.", "The remaining notes are on the crystal's structure and ground state.", "Without a U, r²SCAN can turn an insulating sulfide or selenide with moments into a metal, as r²SCAN did GaV₄S₈ in our tests, though most such metals had no gap in HSE06 either.", "r²SCAN can give a metal moments that are too large, or that the real one lacks, and can choose the wrong order."], "values": {"has_imaginary_modes": false, "highest_frequency_cm-1": 408, "optical_frequencies_at_gamma_cm-1": [122, 129, 140, 142, 148, 151, 153, 155, 158, 207, 211, 213, 219, 231, 235, 237, 244, 248, 252, 255, 260, 263, 279, 284, 287, 306, 309, 309, 332, 333, 339, 340, 361, 365, 372, 398], "frequencies_at_zone_boundary_cm-1": {"q = (1, 0, 1/2)": [62, 66, 102, 113, 116, 141, 145, 149, 149, 149, 155, 165, 202, 215, 215, 216, 231, 238, 240, 244, 249, 251, 253, 260, 265, 281, 282, 283, 305, 306, 309, 328, 330, 335, 343, 355, 359, 379, 408], "q = (1/2, 1/2, 1/2)": [80, 84, 103, 114, 118, 125, 139, 140, 144, 151, 155, 165, 170, 204, 204, 230, 230, 255, 257, 260, 264, 270, 270, 276, 282, 286, 293, 294, 298, 306, 318, 320, 326, 328, 334, 340, 354, 364, 370], "q = (0, 0, 1/2)": [84, 86, 104, 105, 119, 129, 133, 139, 142, 149, 151, 165, 174, 205, 208, 210, 228, 252, 256, 256, 270, 270, 270, 276, 286, 286, 290, 294, 297, 306, 310, 319, 324, 326, 327, 351, 354, 360, 372], "q = (1, 0, 0)": [91, 109, 110, 111, 120, 122, 134, 136, 144, 146, 152, 158, 174, 206, 206, 212, 234, 247, 261, 265, 271, 274, 282, 285, 285, 286, 293, 295, 295, 299, 315, 316, 316, 318, 333, 336, 356, 366, 375], "q = (1/2, 1/2, 0)": [92, 101, 105, 109, 122, 129, 132, 140, 143, 151, 161, 167, 174, 199, 202, 227, 231, 253, 255, 263, 266, 270, 270, 275, 277, 286, 294, 294, 299, 302, 315, 316, 319, 322, 334, 340, 352, 374, 376]}, "dispersion_cm-1": {"(ζ, 0, 0)": {"ζ = 0": [0, 0, 0, 122, 129, 140, 142, 148, 151, 153, 155, 159, 207, 211, 213, 219, 231, 235, 237, 244, 248, 252, 255, 260, 263, 279, 284, 287, 306, 309, 309, 332, 333, 339, 340, 361, 365, 372, 398], "ζ = 1/2*": [60, 64, 92, 119, 120, 135, 139, 146, 150, 152, 160, 163, 194, 205, 209, 217, 236, 246, 248, 253, 254, 260, 262, 266, 267, 284, 284, 291, 300, 301, 307, 322, 324, 326, 344, 349, 367, 371, 392], "ζ = 1": [91, 109, 110, 111, 120, 122, 134, 136, 144, 146, 152, 158, 174, 206, 206, 212, 234, 247, 261, 265, 271, 274, 282, 285, 285, 286, 293, 295, 295, 299, 315, 316, 316, 318, 333, 336, 356, 366, 375]}, "(0, ζ, 0)": {"ζ = 0": [0, 0, 0, 122, 129, 140, 142, 148, 151, 153, 155, 159, 207, 211, 213, 219, 231, 235, 237, 244, 248, 252, 255, 260, 263, 279, 284, 287, 306, 309, 309, 332, 333, 339, 340, 361, 365, 372, 398], "ζ = 1/2*": [75, 88, 106, 111, 119, 130, 137, 143, 143, 146, 147, 175, 188, 190, 197, 235, 241, 243, 258, 259, 259, 267, 276, 278, 281, 289, 292, 298, 301, 307, 311, 316, 323, 330, 331, 341, 357, 366, 369], "ζ = 1": [91, 109, 110, 111, 120, 122, 134, 136, 144, 146, 152, 158, 174, 206, 206, 212, 234, 247, 261, 265, 271, 274, 282, 285, 285, 286, 293, 295, 295, 299, 315, 316, 316, 318, 333, 336, 356, 366, 375]}, "(0, 0, ζ)": {"ζ = 0": [0, 0, 0, 122, 129, 140, 142, 148, 151, 153, 155, 159, 207, 211, 213, 219, 231, 235, 237, 244, 248, 252, 255, 260, 263, 279, 284, 287, 306, 309, 309, 332, 333, 339, 340, 361, 365, 372, 398], "ζ = 1/4*": [44, 53, 80, 120, 121, 135, 138, 142, 147, 152, 158, 160, 196, 207, 208, 215, 235, 246, 248, 253, 253, 260, 262, 265, 266, 281, 292, 296, 298, 302, 307, 324, 329, 331, 339, 355, 366, 367, 386], "ζ = 1/2": [84, 86, 104, 105, 119, 129, 133, 139, 142, 149, 151, 165, 174, 205, 208, 210, 228, 252, 256, 256, 270, 270, 270, 276, 286, 286, 290, 294, 297, 306, 310, 319, 324, 326, 327, 351, 354, 360, 372]}}, "density_of_states": {"bin_width_cm-1": 25, "percent_of_modes": [0, 0, 2, 4, 7, 12, 6, 4, 5, 7, 15, 11, 11, 8, 6, 2, 0]}, "mean_frequency_cm-1": 236, "mean_frequency_by_element_cm-1": {"Ni": 135, "Ti": 201, "S": 266}, "debye_temperature_of_the_mean_frequency_K": 453, "widest_gap_cm-1": 0, "zero_point_energy_meV_per_atom": 43.9, "vibrational_free_energy_meV_per_atom": {"50 K": 44, "100 K": 42, "200 K": 30, "298 K": 8, "600 K": -99, "1000 K": -300}, "vibrational_entropy_J_per_K_mol_atoms": {"50 K": 1.4, "100 K": 6.2, "200 K": 16.9, "298 K": 25.3, "600 K": 41.6, "1000 K": 54.2}, "isochoric_heat_capacity_J_per_K_mol_atoms": {"50 K": 3.5, "100 K": 11.1, "200 K": 19.4, "298 K": 22.2, "600 K": 24.2, "1000 K": 24.7}, "isochoric_specific_heat_at_298_K_J_per_g_K": 0.569, "mean_on_site_force_constant_N_per_m": {"Ni": 68, "Ti": 136, "S": 144}, "rms_displacement_along_one_axis_at_298_K_Å": {"Ni": 0.095, "Ti": 0.087, "S": 0.079}, "rms_displacement_along_one_axis_at_0_K_Å": {"Ni": 0.048, "Ti": 0.047, "S": 0.048}, "rms_displacement_by_axis_at_298_K_Å": {"Ni": {"a": 0.088, "b": 0.096, "c": 0.096}, "Ti": {"a": 0.09, "b": 0.086, "c": 0.088}, "S": {"a": 0.081, "b": 0.078, "c": 0.079}}}, "structure": {"cell": {"a": 11.407, "b": 6.83, "c": 8.161, "beta": 133.81}, "sites": [["Ni", "2a", 0, 0, 0], ["Ti", "4h", 0, 0.2586, 0.5], ["Ti", "4i", 0.2599, 0, 0.0029], ["S", "4i", 0.0334, 0, 0.3257], ["S", "4i", 0.4551, 0, 0.6643], ["S", "8j", 0.2067, 0.2446, 0.1669]], "relaxed_in": "r²SCAN", "starting_structure": "a calculated one from the Materials Project"}, "ground_state": {"method": "r²SCAN", "program": "dft", "energy_above_hull_meV_per_atom": 0, "magnetic_order": "antiferromagnetic"}, "notes_on_the_results": {"notes": ["The zone's boundary is listed only where a wave doubles the cell. The softest mode there has 51% of its kinetic energy on S and 49% on Ti. Ti moves furthest.", "The spectrum has no gap wider than 6 cm⁻¹.", "The forces are those of its calculated antiferromagnetic order at 0 K."]}, "run_times": {"this_property": ["r²SCAN single point, 106 runs (spin-polarised): from 2.9 min (26 atoms, 180 k-points) to 17 min (52 atoms, 90 k-points) on 16 vCPUs (Intel Xeon), summing to 17 h.", "phonopy, phonon spectrum and thermal properties from given force constants (13 atoms): 2 s on 4 vCPUs (Intel Xeon).", "phonopy, phonon density of states from given force constants (13 atoms): 1 s on 4 vCPUs (Intel Xeon).", "phonopy, phonon dispersion from given force constants (13 atoms): 1 s on 4 vCPUs (Intel Xeon).", "Together these used 269 vCPU-hours."]}}